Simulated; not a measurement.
{"formula": "NiPd6Au5", "space_group": "Immm", "property": "orbital make-up of the electronic states", "method": {"name": "r²SCAN, with Löwdin's projections of the states", "program": "our DFT code", "known_error": "In our tests on 61 crystals, our DFT code and VASP agreed within 0.05 eV on a centre and 1 point on a share nine times in ten, but another choice of orbitals often changes a share by 10 to 60% of itself, and typically moves a centre by 0.1 eV, or by 0.3 for an early metal's d and 0.7 for a metal's p."}, "notes": ["Our DFT code projects the states on free atoms' orbitals, made orthogonal by Löwdin's method, and our own script averages over energy, so counts and shares are approximate.", "The values leave out spin–orbit coupling.", "The remaining notes are on the crystal's structure and ground state.", "r²SCAN can give a metal moments that are too large, or that the real one lacks, and can choose the wrong order."], "caution": "The crystal's structure or ground state is in some doubt; see the notes after the results.", "values": {"filled_shells": null, "shares_at_the_fermi_level_percent": null}, "structure": {"cell": {"a": 4.012, "b": 7.839, "c": 12.004}, "sites": [["Ni", "2a", 0, 0, 0], ["Pd", "4h", 0, 0.2607, 0.5], ["Pd", "8l", 0, 0.244, 0.1636], ["Au", "2d", 0.5, 0, 0.5], ["Au", "4i", 0, 0, 0.3348], ["Au", "4j", 0.5, 0, 0.1656]], "relaxed_in": "r²SCAN", "starting_structure": "a calculated one from the Alexandria database"}, "ground_state": {"method": "r²SCAN", "program": "our DFT code", "energy_above_hull_meV_per_atom": 34, "magnetic_order": "ferromagnetic", "kind_of_order_is_decided_in_this_method": false}, "notes_on_the_results": {"notes": ["A run for this analysis departs from the ground state's: a moment differs by 0.16 μB. So one of the two isn't converged, or they are in different states. For that reason its figures, which follow, don't count as the crystal's values. Filled states per atom, of the shells that this analysis covers, with their centre, and in brackets their mean energies around the 10% and the 90% mark: Ni 3d, 8.7 electrons at −1.88 eV (−3.71 to −0.43); Pd 4d, 9.4 electrons at −2.20 eV (−4.84 to −0.57); Au 5d, 9.7 electrons at −4.08 eV (−5.70 to −1.41). Energies are from the Fermi level, and states are counted down to −12 eV. A shell may have gaps between its marks, and a little weight in a distant band can pull either one far out.", "A run for this analysis departs from the ground state's: a moment differs by 0.16 μB. So one of the two isn't converged, or they are in different states. For that reason its figures, which follow, don't count as the crystal's values. States at the Fermi level, per eV and per atom of each element: Ni 3d 1.178, Pd 4d 0.537 and Au 5d 0.121. So the states there are 19% Ni 3d, 53% Pd 4d, 10% Au 5d and 17% in other orbitals. All the states, of both spins, per eV and atom: 0.505 at the Fermi level. Below it they average 0.897 over 0.3 eV and 1.737 over 1.5 eV, and above it 0.585 and 0.347. Within 1.5 eV of the Fermi level, and averaged over about 0.1 eV, that density is highest (2.22) at −1.25 eV. It is lowest (0.22) at the upper end of that range.", "The remaining notes are on the crystal's structure and ground state.", "The magnetic order is undecided, since an order that lay near or below parallel spins in rougher runs has no final run on this structure.", "A distortion to a lower symmetry shifts atoms by up to 0.02 Å, which is averaged out in the structure that is given."]}, "run_times": {"this_property": ["Our DFT code, r²SCAN single point with density of states (24 atoms, 9×9×9 k-mesh, 17×17×17 k-mesh for the density of states, spin-polarised): 46 min on 16 vCPUs (AMD EPYC).", "Our DFT code, r²SCAN single point with density of states (24 atoms, 14×14×14 k-mesh, 17×17×17 k-mesh for the density of states, spin-polarised): 27 min on 32 vCPUs (AMD EPYC).", "Together these used 27 vCPU-hours."]}}